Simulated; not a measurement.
{"film": "amorphous In–Ga–Zn oxide (In:Ga:Zn = 4:1:1)", "defect": "an oxygen vacancy", "method": "Plane-wave PAW DFT in VASP 6.6.1, with the potentials In_d, Ga_d_GW, Zn, O and H, at 450 eV, in a periodic amorphous cell of about 72 metal atoms, made self-consistent at the one k-point (¼, ¼, ¼). Each run begins with a rough one in PBEsol, which in a charged cell gives a BRMIX warning, as it starts from neutral atoms. Every run is a single point at a structure that r²SCAN relaxed in our DFT code, in a cell that a learned potential had quenched. A defect's structure is a minimum from a search about one site. It needn't be the lowest there, nor its charge the stable one. The cell has one defect for about 100 O, and a uniform background cancels any charge. Its O are matched to the perfect film's by the least movement, which also names any vacant site, and a distance from the defect is from the nearest of that site and its H. The O K edge is the absorption of X-rays by one O's 1s electron, in the dipole approximation, as the mean of three polarisations. The cell is made self-consistent, without spin, with a whole 1s electron or half of one taken from that O and from the cell, in the meta-GGA r²SCAN or LAK. With that density held, the empty levels are found at four special k-points. A line's energy is its level, plus the cost in total energy of the whole hole in the same functional, plus one constant for each method, which puts crystalline ZnO's highest peak at 537.6 eV, the median of seven published spectra, which span 1.1 eV. Lines are Gaussians, 1 eV wide at half height, and there are no vibrations or excitations of a second electron. Everything is for 528 to 548 eV. The edge is where the cross-section first reaches 0.25 Mb, the mean energy is weighted by it, and a peak is a maximum that stands out by 3% of the highest. An initial-state shift is the depth of r²SCAN's 1s level with no hole, less the mean in the perfect cell. For that, the levels of the half of the atoms that lie furthest from the defect are aligned with the perfect cell's. The O is the hydroxyl's, or at a vacancy the one within 4 Å whose level the vacancy changes most, up or down. It's compared with the O at the same site of the perfect film. A film's spectrum would be the mean over all its O. In, Ga and Zn count as bonded to O within 2.65, 2.35 and 2.5 Å, and to H within 2.45, 2.2 and 2.25, and H to O within 1.3.", "film's_making": "The film is modelled by 7 cubic, periodic and stoichiometric cells of 174 atoms, with no surface and no hydrogen of their own. A learned potential cooled each from a melt, at 10 K/ps from 1,900 to 700 K, at no pressure. 1 more of this film's cells was dropped for beginning to crystallise. r²SCAN relaxed the cells to zero pressure, though a cube keeps a shear stress of about 1 GPa, and aged them: it put a vacancy (neutral, and +2) or a proton at each O, or a hydride beside each metal atom, relaxed, undid that and relaxed again, and kept any form that was over 0.04 eV lower with no O–O or metal–metal bond. A wider search can still find lower ones. A sputtered or ALD film isn't made so, and its structure may differ.", "known_errors": "At three sites in r²SCAN with a whole hole, a 3×3×3 mesh in place of the four k-points changed the cross-section by 1% on average, and moved the edge and peaks by at most 0.1 eV, though a faint peak can come or go. No larger cell was tried, and no second code has repeated a spectrum.", "lab_check": "Six measured peaks of crystalline β-Ga₂O₃, In₂O₃ and Mg(OH)₂ were compared with our nearest ones. On the scale that we had fixed beforehand, from the highest peaks of ZnO and MgO, r²SCAN's with a whole hole were 1.0 eV off on average, or 30% of the peaks' spacing, which misses our bar of 15%. That matched different peaks of MgO, so after seeing the spectra we set the scale here on ZnO alone. On it the miss is 0.5 eV (15%) with a whole hole in either functional, which is no fresh test. Half a hole does as well on the oxides, but gives no separate first peak in the hydroxide. The heights weren't checked, and we found no measured spectrum of a film like these or of a defect.", "series": "O K edges: oxygen vacancies in amorphous In–Ga–Zn oxide (In:Ga:Zn = 4:1:1)", "cell": {"name": "cell 5, site 103", "atoms_with_no_defect": "In48 Ga12 Zn12 O102", "side_Å": 13.17, "film's_density_g/cm³": 6.37}, "charge": "0", "metals_about_the_vacant_site_in_the_perfect_film": "In4", "atoms_within_4_Å_of_the_defect_or_described_below,_by_their_numbers_in_this_cell,_xyz_in_Å": "the vacant site: 0.00 0.00 0.00; In 47: 0.60 1.50 -0.77; In 29: 1.53 -0.23 1.45; In 22: -1.60 -1.15 0.91; O 111: 1.98 -0.83 -1.57; O 140: 0.09 -1.70 2.10; O 100: -0.88 -2.58 -0.46; In 1: 0.29 -1.86 -2.13; O 102: -1.98 0.55 2.24; O 120: -0.77 3.00 0.13; O 92: 2.67 1.42 0.69; O 93: -1.01 1.82 -2.31; O 165: -3.15 0.01 -0.10; O 158: -1.18 -0.70 -2.98; O 106: 1.01 1.51 2.90; In 5: -2.69 0.58 -2.10; O 160: 2.56 -2.14 1.05; In 45: -2.53 2.20 1.01; O 87: 1.74 2.05 -2.48; In 0: 0.79 -3.51 0.90; Zn 71: 2.79 0.32 -2.84", "about_this_form": ["In r²SCAN this form's highest filled level lies 0.3 to 0.7 eV under the conduction edge. ", "The perfect film here is a lower form of the cell, to which the search for this defect led.", "The film doesn't go back once this defect is undone, so its changes include a lasting rearrangement."], "O": "atom 92", "is": "the most changed O within 4 Å", "neighbours_(and_how_many_O_each_metal_has)": "Zn at 1.93 Å (4 O), In at 2.11 Å (6 O), In at 2.15 Å (5 O), In at 2.53 Å (4 O)", "from_the_defect_Å": 3.1, "in_the_perfect_film": "Zn at 1.96 Å (4 O), In at 2.12 Å (5 O), In at 2.20 Å (6 O), In at 2.24 Å (5 O)", "moved_from_there_Å": 0.27, "initial-state_shift_in_r²SCAN_eV": 0.36, "of_which_the_change_from_the_perfect_film_eV": -0.57, "absorption_in_the_perfect_film": {"cross-section_in_Mb_at_every_0.5_eV_from_528_eV": {"r²SCAN, whole hole": "0.00 0.00 0.00 0.00 0.00 0.00 0.01 0.07 0.26 0.70 1.16 1.30 1.24 1.07 0.78 0.60 0.58 0.55 0.53 0.59 0.60 0.55 0.55 0.55 0.55 0.55 0.49 0.40 0.34 0.30 0.30 0.34 0.34 0.32 0.31 0.34 0.37 0.38 0.38 0.43 0.44", "r²SCAN, half a hole": "0.00 0.00 0.00 0.00 0.00 0.01 0.04 0.12 0.29 0.61 0.99 1.32 1.50 1.30 0.94 0.78 0.73 0.67 0.71 0.75 0.72 0.72 0.70 0.66 0.69 0.69 0.60 0.49 0.40 0.38 0.40 0.40 0.37 0.35 0.36 0.39 0.41 0.41 0.45 0.47 0.45", "LAK, whole hole": "0.00 0.00 0.00 0.00 0.00 0.00 0.02 0.08 0.33 0.80 1.18 1.24 1.19 1.02 0.72 0.58 0.56 0.53 0.50 0.56 0.57 0.51 0.52 0.53 0.53 0.53 0.48 0.38 0.32 0.29 0.29 0.33 0.33 0.32 0.32 0.34 0.38 0.38 0.38 0.42 0.44"}, "peaks_in_eV_(and_Mb)": {"r²SCAN, whole hole": "533.5 (1.30), 537.8 (0.61)", "r²SCAN, half a hole": "534.0 (1.50), 537.4 (0.75)", "LAK, whole hole": "533.4 (1.24), 537.8 (0.58)"}, "edge_eV": {"r²SCAN, whole hole": 531.98, "r²SCAN, half a hole": 531.9, "LAK, whole hole": 531.89}, "mean_energy_eV": {"r²SCAN, whole hole": 538.28, "r²SCAN, half a hole": 538.37, "LAK, whole hole": 538.24}}, "absorption_with_the_defect": {"cross-section_in_Mb_at_every_0.5_eV_from_528_eV": {"r²SCAN, whole hole": "0.00 0.00 0.00 0.00 0.01 0.07 0.19 0.41 0.70 0.92 0.99 0.90 0.77 0.66 0.66 0.71 0.69 0.65 0.57 0.49 0.52 0.61 0.63 0.55 0.47 0.39 0.34 0.33 0.32 0.33 0.33 0.34 0.36 0.37 0.38 0.35 0.35 0.41 0.41 0.39 0.40", "r²SCAN, half a hole": "0.00 0.00 0.00 0.02 0.08 0.16 0.29 0.51 0.75 0.91 0.99 1.00 0.92 0.82 0.84 0.86 0.84 0.80 0.68 0.62 0.70 0.78 0.73 0.65 0.57 0.48 0.43 0.40 0.40 0.39 0.37 0.39 0.41 0.43 0.40 0.39 0.43 0.44 0.42 0.42 0.45", "LAK, whole hole": "0.00 0.00 0.00 0.00 0.02 0.08 0.22 0.46 0.75 0.95 0.97 0.84 0.71 0.63 0.64 0.69 0.67 0.62 0.55 0.47 0.50 0.58 0.60 0.53 0.45 0.36 0.31 0.30 0.30 0.31 0.33 0.34 0.35 0.37 0.37 0.34 0.35 0.40 0.40 0.39 0.41"}, "peaks_in_eV_(and_Mb)": {"r²SCAN, whole hole": "532.9 (0.99), 535.6 (0.71), 538.8 (0.63), 544.9 (0.38)", "r²SCAN, half a hole": "533.3 (1.01), 535.4 (0.86), 538.5 (0.78), 544.5 (0.43)", "LAK, whole hole": "532.8 (0.99), 535.5 (0.69), 538.8 (0.60), 544.8 (0.37)"}, "edge_eV": {"r²SCAN, whole hole": 531.18, "r²SCAN, half a hole": 530.86, "LAK, whole hole": 531.08}, "mean_energy_eV": {"r²SCAN, whole hole": 538.15, "r²SCAN, half a hole": 538.07, "LAK, whole hole": 538.09}}, "change_from_the_perfect_film_eV": {"edge": {"r²SCAN, whole hole": -0.8, "r²SCAN, half a hole": -1.04, "LAK, whole hole": -0.8}, "mean energy": {"r²SCAN, whole hole": -0.14, "r²SCAN, half a hole": -0.31, "LAK, whole hole": -0.15}}, "run_times": ["r²SCAN ground state, with core levels and field gradients, in VASP, 2 runs (173 to 174 atoms): 530 to 896 s each on 16 vCPUs (AMD EPYC).", "r²SCAN single point with a core hole, and its absorption at that density, in VASP, 2 runs (173 to 174 atoms): 2,375 to 4,081 s each on 16 vCPUs (AMD EPYC).", "r²SCAN single point with half a core hole, and its absorption at that density, in VASP, 2 runs (173 to 174 atoms): 1,783 to 1,948 s each on 16 vCPUs (AMD EPYC).", "LAK single point with a core hole, and its absorption at that density, in VASP, 2 runs (173 to 174 atoms): 2,266 to 3,502 s each on 16 vCPUs (AMD EPYC).", "LAK ground state, with core levels and field gradients, in VASP, 2 runs (173 to 174 atoms): 539 to 782 s each on 16 vCPUs (AMD EPYC)."]}